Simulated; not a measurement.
{"formula": "LaSe2S", "space_group": "Cmcm", "property": "Bader charges", "method": {"name": "r²SCAN+rVV10, with Bader's analysis of the density", "program": "our DFT code", "known_error": "In our tests on over 100 crystals, our DFT code's and VASP's mean charges of an element differed by 0.01 e in the median, and by about 0.3 e at most, in perchlorates, where our DFT code's match a calculation with all the electrons."}, "notes": ["A Bader charge is not an oxidation state: in a salt it's usually smaller, and in an alloy it also counts how the atoms share the space.", "Our own script averages the atoms' charges, and gives any maximum of the density on a bond between two like atoms of a non-metal or metalloid to those atoms.", "Electrons between the atoms, as in an electride, count as an atom's unless the density has a maximum there."], "structure": {"cell": {"a": 3.948, "b": 24.65, "c": 3.972}, "sites": [["La", "4c", 0, 0.1741, 0.25], ["Se", "4c", 0, 0.5716, 0.25], ["Se", "4c", 0, 0.9284, 0.25], ["S", "4c", 0, 0.2956, 0.25]], "relaxed_in": "r²SCAN+rVV10", "starting_structure": "a calculated one from the Alexandria database"}, "values": {"mean_charges_e": {"La": 1.83, "Se": -0.28, "S": -1.27}, "mean_basin_volumes_Å3": {"La": 19.7, "Se": 25.6, "S": 25.7}}, "ground_state": {"method": "r²SCAN+rVV10", "program": "our DFT code", "energy_above_hull_meV_per_atom": 38, "magnetic_order": "none"}, "run_times": {"this_property": ["Our DFT code, r²SCAN+rVV10 single point with Bader charges (8 atoms, 560 k-points): 10 s on 16 vCPUs (AMD EPYC)."]}}